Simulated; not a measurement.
{"formula": "CsTlCeCl6", "space_group": "P-31c", "property": "spin–orbit splittings at the band edges", "method": {"name": "r²SCAN with spin–orbit coupling", "program": "dft", "known_error": "In our tests on 11 semiconductors with no atom heavier than tellurium, r²SCAN's split-off energies were typically 5% under the measured ones (in Carrier and Wei, arXiv:cond-mat/0403409), while its gaps are usually too narrow, and its spin splittings have had only one test against measurement (Sakano et al., arXiv:1205.3005)."}, "notes": ["The bands, and so the gap, were made self-consistent with spin–orbit coupling, with no atom moved.", "The crystal has an inversion, which with time reversal keeps every level twofold, so no band's spins are split.", "Coordinates of k are in the reciprocal axes of the conventional cell.", "The remaining notes are on the crystal's structure and ground state.", "Without spin–orbit coupling, the gap in r²SCAN+rVV10 of a halide of Tl or Pb is typically about 10% too narrow."], "structure": {"cell": {"a": 7.885, "c": 12.471}, "sites": [["Cs", "2b", 0, 0, 0], ["Tl", "2c", "1/3", "2/3", 0.25], ["Ce", "2d", "2/3", "1/3", 0.25], ["Cl", "12i", 0.0494, 0.4029, 0.63]], "relaxed_in": "r²SCAN+rVV10", "starting_structure": "a calculated one from the Alexandria database"}, "values": {"r²SCAN_gap_without_the_coupling_eV": 1.5, "r²SCAN_gap_with_the_coupling_eV": 1.4, "valence_top_at": "near k = (0.67, −0.33, 0.17)", "conduction_bottom_at": "near k = (0.67, −0.33, 0.17)", "valence_spin_splitting_meV": 0, "valence_spin_splitting_coefficient_α_eV_Å": 0, "conduction_spin_splitting_meV": 0, "conduction_spin_splitting_coefficient_α_eV_Å": 0}, "ground_state": {"method": "r²SCAN+rVV10", "program": "dft", "energy_above_hull_meV_per_atom": 73, "magnetic_order": "none"}, "notes_on_the_results": {"notes": ["Without the coupling, neither edge is a threefold level that lies clear of the other bands, so no split-off energy is given."]}, "run_times": {"this_property": ["r²SCAN single point, 2 runs (18 atoms): 19 s (18 k-points) and 31 s (75 k-points) on 4 vCPUs (Intel Xeon).", "r²SCAN single point with band energies, 2 runs (18 atoms, 18 k-points): 13 s (bands at 28 k-points) and 17 s (bands at 33 k-points) on 16 vCPUs (Intel Xeon).", "r²SCAN+SOC single point with band energies (18 atoms, 18 k-points, with a search for the band edges over many further k-points): 42 s on 16 vCPUs (Intel Xeon).", "Together these used 23 vCPU-minutes."]}}